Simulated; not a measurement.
{"material": "amorphous SiO₂/largely crystalline HfO₂ with an oxide layer of 75% Ti and 25% Pm", "family": "dipole layers between amorphous silica and largely crystalline hafnia", "design": {"dopant": "Ti", "codopant": "Pm", "share": 25}, "added_cations_1e14_per_cm2": {"Pm": 1.81, "Ti": 5.44}, "method": "Learned potentials made this structure. NEP89 quenched the two films, and PET-MAD relaxed them, and then, with every mass set to 25 u, melted the middle of the stack at 5000 K, held it at 3200 K for 4.5 ps, cooled it to 1400 K in 9 ps and then to 100 K, and relaxed it. r²SCAN in our DFT code at 500 eV (PAW, Γ point, dipole correction) then relaxed it for up to 12 steps, towards 0.12 eV/Å. Atoms tagged 0 stayed where the potentials put them, and those tagged 2 moved as one body. The undoped stacks' and crystalline oxides' values were calculated beforehand in our DFT code, with the same PAW files. A threshold shift is the vacuum step of a blank, which is the same stack with a layer of HfO₂, less this stack's. The learned potential is poor for open 4f shells, so it melted La in place of Pm, and only the DFT relaxation tells the two apart. There Pm is trivalent, with its 4f electrons held in the core, so their levels are left out of the gap.", "check_against_measurements": "This method missed its check: for six elements, differences between mean shifts were 0.32 V off, where 0.25 was allowed and predicting no change gives 0.44. That supports a large change's direction, and not its size. The other quantities are unchecked. No measured shift was compared for Pm. Measured with Ti alone, in other stacks: about +0.25 V for 1 nm of its oxide (Maeng et al., Applied Physics Letters 96, 082905, 2010).", "limits": "There is no silicon channel, gate metal or fixed charge, and the layer was put at the interface by hand. The potentials have no explicit long-range electrostatics. PET-MAD's energies favour large dipoles more than r²SCAN's do, so it probably exaggerates differences between layers. The slab's free faces can set its gap. The melt's height is fixed by an assumed volume for each oxide, which the added thickness mostly repeats.", "note": "This is one small glass. Its step scatters from glass to glass by 0.6 to 1.2 V, depending on the layer, so only the mean of many is a prediction. A state's shares are as our DFT code divides it among the atoms, and another division would give other shares.", "caution": "Some of these results are doubtful; see the notes after them.", "zero_of_the_shifts": "The blank only adds HfO₂ to HfO₂, which should shift nothing, yet its vacuum step lies 0.26 ± 0.05 V from that of the stack with no layer, for an unknown cause. So the zero of these shifts is unsure by about that much, and those from the blank were mostly more negative than the measured ones. This layer's mean shift is negative from the blank and positive from the stack with no layer, so the calculation doesn't show which way it moves a threshold.", "threshold_shift_of_all_cells_V": {"mean": -0.133, "standard_error": 0.073, "cells": 127, "mean_from_the_stack_with_no_layer": 0.135}, "r2SCAN": {"vacuum_step_hafnia_less_silica_eV": -2.31, "slab_gap_eV": 3.232, "highest_filled_state_shares": {"Si": 0.03, "O": 0.94, "Hf": 0.01, "Ti": 0.01, "Pm": 0.01}, "lowest_empty_state_shares": {"Si": 0.0, "O": 0.19, "Hf": 0.03, "Ti": 0.77, "Pm": 0.0}, "threshold_shift_V": 0.378, "largest_force_left_eV_per_angstrom": 0.075, "dopants": {"Pm": {"effective_coordination_number": 4.89, "oxygen_bond_angstrom": 2.352, "share_of_its_oxygens_on_Si": 0.18, "share_of_its_oxygens_on_Hf": 0.55}, "Ti": {"effective_coordination_number": 4.17, "oxygen_bond_angstrom": 1.854, "share_of_its_oxygens_on_Si": 0.33, "share_of_its_oxygens_on_Hf": 0.48}}, "Si_O_Si_bridges": 41, "oxygens_on_one_Si": 14, "O_O_bonds": 0}, "structure_from_the_learned_potentials": {"cell_angstrom": [10.5, 10.5, 29.0], "elements": "Si O O O O Si Si O O O Si O Si O O Si Si O Si Si O O O O O O O Si O O Si O O O O O O O Si O Si Si O O Si O Si O O O O Si O O O O Si O O O Si O O Si O O Si O O Si Si Si O Hf Hf O O O O O O O O Hf O Hf O O O O O Hf O Hf O Hf O O O O O Hf Hf O O Hf Hf O O O O O Hf Hf O O O O Hf Hf O O O O Hf Hf O O O O Hf Hf O O Hf Hf O Hf Hf O O O Hf O O O Ti Pm Ti O O O O Ti O Pm O Ti Ti O O Ti O O O O O", "tags": "00000101101101110010101010110010110000110110010101101101111000011010010022122212111111222121212112212111221211122211112212211211122222211221221111111111111111111111111", "positions_angstrom": [[2.89, 8.423, 5.754], [7.888, 6.806, 6.103], [8.286, 2.009, 7.081], [9.665, 8.575, 5.606], [4.387, 8.602, 5.179], [9.918, 1.42, 15.381], [6.776, 9.222, 8.636], [4.335, 3.958, 9.412], [2.015, 3.876, 13.073], [8.072, 8.752, 7.772], [1.037, 8.345, 13.173], [10.123, 3.666, 9.774], [1.938, 3.24, 6.822], [7.13, 0.218, 9.141], [9.253, 5.326, 16.319], [9.341, 5.125, 9.786], [1.843, 8.073, 8.296], [3.144, 2.26, 6.342], [6.439, 8.848, 11.597], [1.388, 6.0, 6.296], [5.872, 2.11, 10.517], [4.971, 0.527, 5.589], [0.38, 9.619, 12.398], [1.742, 9.541, 5.397], [8.012, 5.046, 10.613], [8.966, 5.626, 8.291], [0.178, 2.902, 15.574], [10.336, 4.199, 16.545], [0.643, 9.047, 7.754], [0.4, 2.81, 6.517], [9.934, 2.07, 10.008], [2.182, 4.626, 6.059], [2.456, 1.472, 16.559], [0.286, 0.085, 15.814], [7.006, 9.18, 5.344], [5.868, 2.868, 6.034], [1.496, 6.551, 7.828], [10.315, 5.756, 5.999], [0.38, 0.721, 12.679], [6.469, 8.388, 9.993], [8.16, 8.385, 6.178], [7.092, 1.013, 10.535], [6.678, 0.948, 18.79], [10.125, 0.452, 6.127], [8.85, 5.644, 6.667], [2.732, 2.576, 10.805], [0.329, 9.528, 6.217], [1.972, 7.913, 9.879], [4.987, 1.571, 8.093], [8.42, 1.894, 10.548], [10.388, 6.233, 10.387], [9.874, 1.693, 7.098], [0.265, 1.447, 11.24], [4.905, 8.73, 12.102], [2.157, 7.042, 5.319], [7.438, 7.976, 12.521], [0.589, 9.524, 16.988], [1.575, 7.112, 12.219], [6.902, 10.42, 11.697], [5.635, 9.435, 7.509], [4.702, 1.822, 6.5], [6.578, 3.609, 8.395], [3.113, 8.473, 7.372], [1.422, 6.58, 10.694], [9.74, 1.172, 13.783], [1.97, 3.516, 8.406], [2.757, 3.842, 9.783], [10.328, 1.296, 8.583], [8.047, 4.34, 6.203], [5.398, 2.787, 9.116], [7.188, 3.207, 6.925], [5.518, 9.542, 5.896], [3.431, 2.124, 21.993], [10.431, 0.654, 23.386], [2.36, 6.618, 16.808], [6.927, 2.124, 21.998], [5.176, 4.611, 23.763], [5.182, 7.052, 23.814], [5.172, 8.877, 20.107], [5.183, 9.861, 23.759], [6.879, 3.396, 18.114], [10.349, 7.791, 14.109], [8.706, 8.556, 20.217], [3.277, 9.771, 19.486], [9.782, 8.803, 17.684], [10.306, 4.835, 19.627], [10.428, 4.652, 21.806], [10.425, 7.375, 22.001], [10.436, 9.903, 21.802], [5.831, 4.952, 14.831], [1.684, 9.858, 23.757], [5.118, 2.173, 18.28], [3.428, 4.652, 21.808], [3.5, 4.778, 19.717], [10.429, 2.126, 22.0], [6.881, 4.768, 19.601], [1.659, 8.716, 20.234], [3.429, 7.373, 22.003], [8.677, 4.611, 23.762], [7.764, 7.362, 15.614], [6.933, 7.371, 21.995], [5.477, 2.704, 14.583], [8.694, 6.905, 17.56], [5.289, 6.006, 19.886], [1.683, 1.8, 23.81], [3.432, 0.654, 23.384], [5.188, 7.416, 18.437], [8.675, 7.056, 23.821], [2.772, 6.332, 14.782], [3.635, 3.678, 17.975], [8.639, 3.436, 20.121], [3.435, 9.898, 21.803], [6.929, 5.905, 23.39], [8.677, 3.241, 22.288], [5.163, 3.449, 20.112], [6.687, 6.046, 17.585], [4.318, 1.249, 13.761], [5.181, 7.881, 14.687], [6.928, 0.656, 23.389], [8.679, 8.491, 22.286], [3.81, 1.085, 19.265], [1.677, 4.608, 23.762], [8.683, 9.864, 23.754], [8.494, 5.941, 19.412], [8.43, 2.102, 18.377], [1.678, 8.489, 22.286], [3.017, 6.454, 18.759], [9.051, 0.539, 19.494], [4.496, 3.56, 12.874], [5.177, 1.804, 23.816], [5.178, 3.243, 22.288], [5.182, 8.489, 22.287], [1.673, 7.05, 23.816], [6.93, 9.901, 21.805], [10.424, 5.904, 23.391], [7.113, 9.739, 19.676], [1.645, 4.004, 20.08], [1.68, 3.242, 22.286], [3.426, 5.903, 23.393], [4.414, 6.599, 16.73], [8.677, 1.804, 23.815], [6.93, 4.649, 21.807], [10.372, 9.535, 19.696], [5.253, 1.657, 16.357], [3.604, 3.691, 15.226], [7.055, 2.826, 13.558], [3.013, 2.379, 12.6], [6.68, 4.689, 12.293], [8.56, 7.283, 13.873], [8.719, 1.529, 16.466], [6.99, 8.419, 18.216], [10.066, 3.491, 18.024], [8.478, 5.658, 13.487], [4.016, 7.71, 13.341], [0.188, 6.308, 18.342], [3.548, 10.366, 15.391], [1.387, 4.775, 16.6], [3.314, 4.924, 13.722], [2.54, 3.179, 16.532], [1.25, 10.258, 18.304], [4.308, 6.082, 12.601], [6.025, 6.434, 15.72], [3.978, 9.014, 17.809], [2.317, 5.258, 10.427], [1.61, 8.41, 16.439], [1.813, 1.119, 13.321], [2.48, 8.83, 13.801]]}, "structure_after_r2SCAN": {"cell_angstrom": [10.5, 10.5, 29.0], "elements": "Si O O O O Si Si O O O Si O Si O O Si Si O Si Si O O O O O O O Si O O Si O O O O O O O Si O Si Si O O Si O Si O O O O Si O O O O Si O O O Si O O Si O O Si O O Si Si Si O Hf Hf O O O O O O O O Hf O Hf O O O O O Hf O Hf O Hf O O O O O Hf Hf O O Hf Hf O O O O O Hf Hf O O O O Hf Hf O O O O Hf Hf O O O O Hf Hf O O Hf Hf O Hf Hf O O O Hf O O O Ti Pm Ti O O O O Ti O Pm O Ti Ti O O Ti O O O O O", "tags": "00000101101101110010101010110010110000110110010101101101111000011010010022122212111111222121212112212111221211122211112212211211122222211221221111111111111111111111111", "positions_angstrom": [[2.89, 8.423, 5.754], [7.888, 6.806, 6.103], [8.286, 2.009, 7.081], [9.665, 8.575, 5.606], [4.387, 8.602, 5.179], [9.746, 1.406, 15.296], [6.776, 9.222, 8.636], [4.331, 3.954, 9.414], [2.062, 3.831, 13.077], [8.072, 8.752, 7.772], [0.993, 8.344, 13.151], [10.086, 3.665, 9.769], [1.938, 3.24, 6.822], [7.116, 0.218, 9.143], [9.063, 5.274, 16.237], [9.294, 5.12, 9.798], [1.843, 8.073, 8.296], [3.144, 2.26, 6.342], [6.395, 8.847, 11.57], [1.388, 6.0, 6.296], [5.878, 2.126, 10.52], [4.971, 0.527, 5.589], [0.328, 9.615, 12.382], [1.742, 9.541, 5.397], [7.973, 5.017, 10.646], [8.966, 5.626, 8.291], [0.096, 2.842, 15.557], [10.178, 4.176, 16.48], [0.643, 9.047, 7.754], [0.4, 2.81, 6.517], [9.918, 2.07, 9.994], [2.182, 4.626, 6.059], [2.384, 1.348, 16.421], [0.044, 0.053, 15.76], [7.006, 9.18, 5.344], [5.868, 2.868, 6.034], [1.496, 6.551, 7.828], [10.315, 5.756, 5.999], [0.339, 0.724, 12.643], [6.471, 8.379, 9.986], [8.16, 8.385, 6.178], [7.08, 1.007, 10.535], [6.441, 0.972, 18.763], [10.125, 0.452, 6.127], [8.85, 5.644, 6.667], [2.725, 2.555, 10.789], [0.329, 9.528, 6.217], [1.962, 7.895, 9.878], [4.987, 1.571, 8.093], [8.422, 1.861, 10.571], [10.36, 6.219, 10.41], [9.874, 1.693, 7.098], [0.277, 1.444, 11.206], [4.839, 8.717, 12.021], [2.157, 7.042, 5.319], [7.365, 7.983, 12.532], [0.431, 9.492, 16.896], [1.589, 7.133, 12.199], [6.851, 10.415, 11.697], [5.635, 9.435, 7.509], [4.702, 1.822, 6.5], [6.578, 3.609, 8.395], [3.113, 8.473, 7.372], [1.4, 6.563, 10.677], [9.652, 1.188, 13.691], [1.97, 3.516, 8.406], [2.755, 3.834, 9.778], [10.328, 1.296, 8.583], [8.047, 4.34, 6.203], [5.4, 2.79, 9.111], [7.188, 3.207, 6.925], [5.518, 9.542, 5.896], [3.17, 2.117, 21.888], [10.169, 0.647, 23.281], [2.209, 6.586, 16.641], [6.665, 2.117, 21.893], [4.915, 4.604, 23.658], [4.92, 7.046, 23.709], [4.932, 8.837, 20.006], [4.921, 9.854, 23.654], [6.605, 3.379, 17.972], [10.303, 7.739, 14.059], [8.466, 8.546, 20.111], [3.04, 9.73, 19.366], [9.635, 8.737, 17.587], [10.046, 4.783, 19.543], [10.166, 4.645, 21.701], [10.164, 7.368, 21.896], [10.175, 9.896, 21.697], [5.696, 4.986, 14.723], [1.422, 9.851, 23.652], [4.851, 2.123, 18.178], [3.167, 4.646, 21.702], [3.234, 4.732, 19.58], [10.168, 2.12, 21.895], [6.622, 4.738, 19.476], [1.413, 8.686, 20.14], [3.168, 7.366, 21.898], [8.416, 4.604, 23.656], [7.635, 7.348, 15.544], [6.672, 7.364, 21.89], [5.428, 2.574, 14.561], [8.513, 6.86, 17.491], [5.034, 5.966, 19.762], [1.422, 1.793, 23.704], [3.17, 0.647, 23.279], [4.998, 7.401, 18.335], [8.414, 7.049, 23.716], [2.682, 6.27, 14.674], [3.339, 3.582, 17.876], [8.369, 3.389, 20.006], [3.174, 9.891, 21.698], [6.668, 5.898, 23.285], [8.416, 3.234, 22.183], [4.909, 3.42, 20.002], [6.501, 6.042, 17.5], [4.285, 1.154, 13.72], [5.017, 7.945, 14.636], [6.667, 0.649, 23.284], [8.417, 8.484, 22.181], [3.584, 1.036, 19.213], [1.415, 4.601, 23.657], [8.422, 9.857, 23.649], [8.248, 5.898, 19.352], [8.169, 2.096, 18.251], [1.417, 8.482, 22.18], [2.782, 6.408, 18.613], [8.824, 0.507, 19.314], [4.528, 3.484, 12.854], [4.916, 1.798, 23.711], [4.917, 3.236, 22.183], [4.921, 8.482, 22.182], [1.412, 7.043, 23.71], [6.668, 9.894, 21.7], [10.163, 5.897, 23.286], [6.875, 9.736, 19.573], [1.392, 3.96, 19.998], [1.418, 3.235, 22.181], [3.165, 5.896, 23.288], [4.257, 6.586, 16.634], [8.416, 1.797, 23.71], [6.669, 4.642, 21.702], [10.136, 9.516, 19.584], [5.15, 1.471, 16.309], [3.58, 3.605, 15.23], [7.047, 2.762, 13.608], [3.005, 2.308, 12.573], [6.69, 4.57, 12.336], [8.495, 7.255, 13.832], [8.507, 1.574, 16.328], [6.768, 8.44, 18.102], [9.852, 3.454, 17.938], [8.382, 5.624, 13.463], [3.922, 7.7, 13.22], [-0.069, 6.251, 18.275], [3.573, 10.243, 15.379], [1.22, 4.754, 16.511], [3.388, 4.868, 13.696], [2.323, 3.067, 16.344], [1.061, 10.236, 18.22], [4.329, 6.053, 12.564], [5.882, 6.47, 15.619], [3.814, 9.033, 17.678], [2.302, 5.24, 10.442], [1.49, 8.415, 16.347], [1.755, 1.115, 13.318], [2.426, 8.842, 13.791]]}, "notes_on_the_results": {"known_limit": "Where our DFT code holds a lanthanide's 4f shell in the core, it uses pslibrary's PAW files with an added f projector. That projector was set by agreement with VASP, so a repeat in VASP isn't wholly independent. "}, "run_times": ["melt and quench of 2 cells with the learned potential PET-MAD, 64 runs (167 atoms): 2,032 to 8,424 s each on 4 vCPUs (AMD EPYC, Intel Xeon).", "r²SCAN relaxation in our DFT code, 128 runs (167 atoms): 123 to 1,285 s each on 16 vCPUs (AMD EPYC, Intel Xeon).", "HSE06 single point in our DFT code, 4 runs (167 atoms): 502 to 1,219 s each on 16 vCPUs (AMD EPYC, Intel Xeon)."]}